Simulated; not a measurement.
{"formula": "Ag7SiF12", "space_group": "R-3", "property": "magnetic ground state among collinear orders", "method": {"name": "r²SCAN", "program": "dft", "known_error": "On oxides and halides that come out as metals without a U in our tests, it told rightly whether a magnet has a net moment or is an antiferromagnet in 25 of 44, and gave moments to 32 of 38 that have no magnetic order. Its competing phases and elements may have used any of our builds. Put on one zero, their energies agreed within 0.13 meV per atom in nine of ten, but about one magnetic run in fifty ended in another state."}, "notes": ["The moments are spins alone, and a site's is that within a sphere whose radius is about 0.4 of its atom's shortest bond.", "A label such as Ag2 counts that element's sites, in the structure's order.", "Without a U, r²SCAN can turn an insulating oxide or halide with moments into a metal.", "r²SCAN can give a metal moments that are too large, or that the real one lacks, and can choose the wrong order."], "caution": "Some of these results are doubtful; see the notes after them.", "structure": {"cell": {"a": 12.475, "c": 6.453}, "sites": [["Ag", "3a", 0, 0, 0], ["Ag", "18f", -0.0059, 0.4235, 0.1749], ["Si", "3b", 0, 0, 0.5], ["F", "18f", 0.0149, 0.1169, 0.6545], ["F", "18f", 0.0611, 0.4373, 0.7884]], "relaxed_in": "r²SCAN", "starting_structure": "a calculated one from the Alexandria database"}, "values": {"magnetic_order": "ferromagnetic", "kind_of_order_is_decided_in_this_method": false, "net_moment_μB_per_formula_unit": 0.98, "magnetisation_T": 0.039, "site_moments_μB": {"Ag2": 0.1, "F2": 0.06}, "spin_polarisation_at_fermi_level_percent": -62, "list_of_orders": [{"order": "parallel spins", "energy_meV_per_magnetic_atom": 0}, {"order": "no moments", "energy_meV_per_magnetic_atom": 2.9}]}, "ground_state": {"method": "r²SCAN", "program": "dft", "energy_above_hull_meV_per_atom": 69}, "notes_on_the_results": {"notes": ["By their coarse meshes of k-points, the list's energies can be several meV off.", "The polarisation is averaged over about 0.1 eV, and is negative since it favours the minority spin.", "The magnetic order is undecided, since the lowest states are too close to rank with confidence. One of them has no moments, and the values are for another. The pairs that F bridges at over 140° are Ag–F–Ag at 4.75 Å (147°).", "This is the lowest state found from nine collinear starts. The list's distances and energies, per magnetic atom, are from rougher runs with fewer k-points, on the structure relaxed from parallel spins. With the two compared states relaxed and with the full k-points, the best other state lies 2.9 meV per magnetic atom higher. The atoms that count as magnetic here are 6/7 of the Ag.", "The ground state's Fermi level lies about 0.3 eV below a gap of about 1.0 eV, with 1 hole between them for every 20 atoms. The majority spin has a gap of 1.28 eV, with the Fermi level within 0.05 eV of its lower edge."]}}